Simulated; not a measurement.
{"formula": "Mg5Pt4Ge", "space_group": "P4/mmm", "property": "orbital make-up of the electronic states", "method": {"name": "r²SCAN, with Löwdin's projections of the states", "program": "our DFT code", "known_error": "In our tests on 61 crystals, our DFT code and VASP agreed within 0.05 eV on a centre and 1 point on a share nine times in ten, but another choice of orbitals often changes a share by 10 to 60% of itself, and typically moves a centre by 0.1 eV, or by 0.3 for an early metal's d and 0.7 for a metal's p."}, "notes": ["Our DFT code projects the states on free atoms' orbitals, made orthogonal by Löwdin's method, and our own script averages over energy, so counts and shares are approximate.", "A shell's centre is the mean energy of the middle 80% of its filled states, over all its element's atoms, and its marks are the means around their 10% and 90% points. Its count includes its share of the bonds, so a formally empty shell has one too.", "Energies are from the Fermi level, and states are counted down to −12 eV, or −17 for Ge 4s and Ge 4p. A shell may have gaps between its marks, so its centre is a mean and needn't be a level. Weight in a distant band can pull a mark far out, and the centre too.", "Densities of states are of both spins, and are converged to about 5%, except beside narrow peaks and in dips. Those at the Fermi level are averaged over about 0.1 eV, so beside a steep edge they take in its tail.", "These states are calculated without spin–orbit coupling, which would split Pt 5d."], "caution": "Some of these results are doubtful; see the notes after them.", "structure": {"cell": {"a": 3.211, "c": 15.554}, "sites": [["Mg", "1a", 0, 0, 0], ["Mg", "2g", 0, 0, 0.1942], ["Mg", "2g", 0, 0, 0.3877], ["Pt", "2h", 0.5, 0.5, 0.0969], ["Pt", "2h", 0.5, 0.5, 0.2934], ["Ge", "1d", 0.5, 0.5, 0.5]], "relaxed_in": "r²SCAN", "starting_structure": "a calculated one from the Alexandria database"}, "values": {"filled_shells": {"Pt 5d": {"electrons_per_atom": 9.4, "centre_eV": -3.35, "lower_mark_eV": -4.8, "upper_mark_eV": -1.9}, "Ge 4s": {"electrons_per_atom": 1.8, "centre_eV": -8.32, "lower_mark_eV": -10.8, "upper_mark_eV": -2.6}, "Ge 4p": {"electrons_per_atom": 3.4, "centre_eV": -3.24, "lower_mark_eV": -6.8, "upper_mark_eV": -0.8}}, "states_at_the_fermi_level_per_eV_per_atom": 0.3, "mean_states_per_eV_per_atom_in_ranges_from_the_fermi_level": {"−1.5 to 0 eV": 0.31, "−0.3 to 0 eV": 0.32, "0 to 0.3 eV": 0.28, "0 to 1.5 eV": 0.29}, "shares_at_the_fermi_level_percent": {"Pt 5d": 33, "Ge 4p": 13, "Ge 4s": 2, "the rest": 52}, "states_at_the_fermi_level_per_eV_per_atom_of_its_element": {"Pt 5d": 0.25, "Ge 4s": 0.066, "Ge 4p": 0.4}}, "ground_state": {"method": "r²SCAN", "program": "our DFT code", "energy_above_hull_meV_per_atom": 77, "magnetic_order": "none"}, "notes_on_the_results": {"notes": ["Within 1.5 eV of the Fermi level the density of states, per eV and atom and averaged over about 0.1 eV, is highest (0.44) at the lower end of that range. Within 1.5 eV of the Fermi level it is lowest (0.25) at −0.95 eV.", "The rest of the states lies in shells that aren't named, such as most elements' outer s, or in no orbital, as between the atoms. At the Fermi level it is so large that the named shells are a poor description. Most metals' empty p shells aren't projected on, so their neighbours' counts and shares take in part of that weight.", "The remaining notes are on the crystal's structure and ground state.", "Started from a learned potential's guess instead, DFT relaxes the crystal into another form, with space group P4/mmm and 16.12 Å³ per atom, which is 32 meV per atom lower, and which the energy above the hull doesn't count."]}, "run_times": {"this_property": ["Our DFT code, r²SCAN single point with density of states (10 atoms, 363 k-points, 2,000-point k-mesh for the density of states): 10 s on 16 vCPUs (AMD EPYC)."]}}